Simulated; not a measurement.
{"material": "ScAl₃ on AlGaAs₂(001)", "family": "metallic compounds on III–V and II–VI semiconductors", "design": {"semiconductor": "AlGaAs2", "face": "(001)", "contact": "ScAl3"}, "name": "ScAl₃ on AlGaAs₂(001)", "semiconductor": "AlGaAs2", "semiconductor_face": "(001)", "contact": "ScAl3", "contact_structure": "Cu₃Au type", "contact_space_group": "Pm-3m", "spin": "none, so any magnetic order is left out", "terminating_element": null, "segregated_element": null, "method": "Periodic cells of alternating semiconductor and contact, each with two interfaces and its own orientation of the contact, which takes the strain. The learned potential PET-MAD chose each cell's endings and arrangement. Our DFT code then relaxed all but the semiconductor's middle in r²SCAN (PAW, 480 eV). A barrier joins r²SCAN's Fermi level to the bulk's HSE06 band edges through the electrostatic potential in that middle, with spin–orbit coupling in the valence edge. It and the interface energy are means of the cell's two interfaces. The interface energy is against the bulk semiconductor and the strained contact, whose strain energy is the learned potential's, at the chemical potentials given, which are in the middle of any range that is left free, and against the pure element for any added atoms. That with no reservoir has each cell at the potentials that favour it least, of those that the two crystals allow with the difference between the two mixed elements held as given. A relaxation has settled once its forces are under 0.12 eV/Å and the next step promises under 0.03 eV, or once they are under 0.35 eV/Å and two steps have gained under 0.03 eV.", "check_against_measurements": {"summary": "This method failed its comparison with measurements on such contacts. Against 47 published barriers of cleanly laid contacts on III–V crystals, nearly all pure metals and two on an antimony-covered face, it was 0.30 eV off (root mean square), and 0.19 eV too low on average. The difference between two contacts on one crystal was 0.22 eV off, which is worse than the 0.17 eV of predicting none, though the difference between two semiconductors under one metal did beat that. These compounds, the ordered alloys and interface energies are unchecked. So these values are this method's, and aren't known to be a real contact's.", "properties": {}}, "notes": ["arsenic's chemical potential is against its layers as r²SCAN relaxed them, which lie much further apart than in grey arsenic", "every interface is clean and at 0 K; the search lets the outer 3 to 4 Å of each crystal mix, which for a reactive metal can take up most or all of the contact, as that may be only 11 Å thick", "the search is short and can miss the lowest arrangement, and the barriers have no image lowering or band bending", "the k-mesh is shifted to leave out the zone's centre, so states at a band's very edge aren't sampled; a negative barrier means that the Fermi level lies in the band, and its size is rough", "VASP supplied the band edges' small steps from the k-mesh to the true extrema, and the spin–orbit shift", "the two mixed elements' chemical potentials differ as the energies of formation of AlAs and GaAs do, or as nearly as the contact allows", "AlGaAs₂ is an ordered crystal, which stands for the alloy with equal parts", "a parent compound's calculated gap is 0.2 to 0.4 eV too narrow, so this crystal's is probably narrower than the real alloy's"], "caution": "Some of these results are doubtful; see the notes after them.", "electron_barrier_eV": 0.54, "hole_barrier_eV": 1.2, "hse06_band_gap_eV": 1.74, "interface_energy_J_per_m2": 0.35, "interface_energy_with_no_reservoir_J_per_m2": 0.74, "values_are": "means over the cells", "cells_without_a_result": 0, "barrier_standard_error_eV": 0.1, "barrier_standard_error_is": "from the 0.14 eV by which such a contact's cells usually scatter", "chemical_potentials_against_the_elements_eV": {"Al": -0.5, "Ga": -0.15, "As": -0.74, "Sc": -0.46}, "cells": [{"contact_face": "(100)", "contact_strains_percent": [-1.7, -1.7], "area_angstrom2": 64.5, "formula": "Al55As36Ga16Sc19", "electron_barrier_eV": 0.47, "hole_barrier_eV": 1.27, "interface_energy_J_per_m2": 0.25, "rough_electron_barriers_at_the_semiconductors_upper_and_lower_faces_from_the_field_in_its_middle_eV": [0.33, 0.61], "k_mesh": [4, 4, 1], "largest_force_eV_per_angstrom": 0.071, "relaxation_settled": true, "thickest_mixed_layer_angstrom": 0.3, "contact_atoms": 58, "contact_atoms_over_3.6_angstrom_from_the_semiconductors": 40, "structure_from_the_learned_potential": {"lattice_angstrom": [[8.029, 0.0, 0.0], [0.0, 8.029, 0.0], [2.001, 1.962, 39.794]], "species": ["Al", "Al", "Al", "Al", "Al", "Al", "Al", "Al", "Al", "Al", "Al", "Sc", "Sc", "Sc", "Sc", "As", "As", "As", "As", "Sc", "Al", "Al", "Al", "Al", "As", "As", "As", "As", "Ga", "Ga", "Ga", "Ga", "As", "As", "As", "As", "Al", "Al", "Al", "Al", "As", "As", "As", "As", "Ga", "Ga", "Ga", "Ga", "As", "As", "As", "As", "Al", "Al", "Al", "Al", "As", "As", "As", "As", "Ga", "Ga", "Ga", "Ga", "As", "As", "As", "As", "Al", "Al", "Al", "Al", "As", "As", "As", "As", "Ga", "Ga", "Ga", "Ga", "Sc", "Sc", "As", "As", "As", "As", "Sc", "Sc", "Sc", "Sc", "Al", "Al", "Al", "Al", "Al", "Al", "Al", "Al", "Al", "Al", "Al", "Al", "Sc", "Sc", "Sc", "Sc", "Al", "Al", "Al", "Al", "Al", "Al", "Al", "Al", "Al", "Al", "Al", "Al", "Sc", "Sc", "Sc", "Sc", "Al", "Al", "Al", "Al"], "cartesian_positions_angstrom": [[4.001, 6.055, -15.656], [4.045, 2.037, -15.644], [6.036, 4.021, -15.632], [6.034, 0.059, -15.627], [2.002, 4.065, -15.603], [2.004, 0.014, -15.6], [0.022, 6.055, -15.596], [7.982, 2.038, -15.579], [5.988, 6.054, -13.763], [2.049, 6.055, -13.68], [2.001, 2.039, -13.696], [4.065, 3.971, -13.529], [4.065, 0.108, -13.515], [7.997, 4.031, -13.404], [7.995, 0.049, -13.4], [2.0, 4.104, -11.5], [1.996, 7.965, -11.497], [6.025, 4.096, -11.476], [6.033, 7.949, -11.466], [4.007, 6.035, -11.338], [5.986, 2.013, -10.076], [2.029, 2.021, -10.065], [6.298, 6.016, -9.877], [1.768, 6.031, -9.847], [8.021, 2.014, -8.637], [4.012, 2.01, -8.612], [4.036, 6.023, -8.573], [0.006, 6.027, -8.27], [4.018, 3.979, -7.146], [4.019, 0.039, -7.147], [0.001, 0.135, -7.051], [8.03, 3.891, -7.05], [6.005, 0.011, -5.682], [6.005, 4.005, -5.681], [2.029, 0.01, -5.684], [2.03, 4.004, -5.682], [6.022, 6.022, -4.256], [6.022, 2.007, -4.256], [2.007, 6.022, -4.256], [2.007, 2.007, -4.256], [0.0, 6.022, -2.844], [0.0, 2.007, -2.844], [4.015, 6.022, -2.844], [4.015, 2.007, -2.844], [0.0, 0.0, -1.422], [0.0, 4.015, -1.422], [4.015, 0.0, -1.422], [4.015, 4.015, -1.422], [6.022, 0.0, 0.0], [6.022, 4.015, 0.0], [2.007, 0.0, 0.0], [2.007, 4.015, 0.0], [6.022, 6.022, 1.411], [6.022, 2.007, 1.411], [2.007, 6.022, 1.411], [2.007, 2.007, 1.411], [0.0, 6.022, 2.822], [0.0, 2.007, 2.822], [4.015, 6.022, 2.822], [4.015, 2.007, 2.822], [0.0, 0.0, 4.245], [0.0, 4.015, 4.245], [4.015, 0.0, 4.245], [4.015, 4.015, 4.245], [6.022, -0.004, 5.691], [6.022, 4.011, 5.691], [2.007, -0.004, 5.691], [2.008, 4.01, 5.691], [1.943, 6.018, 7.086], [6.078, 6.018, 7.087], [5.957, 2.004, 7.086], [2.063, 2.003, 7.087], [4.009, 6.011, 8.423], [8.024, 1.997, 8.423], [8.025, 6.012, 8.606], [4.01, 1.997, 8.606], [4.009, 7.804, 9.975], [8.028, 0.209, 9.981], [8.025, 3.79, 9.975], [4.012, 4.224, 9.981], [4.007, 2.0, 11.439], [8.018, 6.015, 11.439], [2.004, 8.021, 11.629], [6.019, 4.007, 11.629], [1.997, 4.007, 11.63], [6.012, 8.022, 11.63], [2.027, 6.015, 13.711], [6.042, 2.0, 13.712], [1.977, 2.0, 13.714], [5.992, 6.014, 13.715], [4.01, 3.973, 13.864], [8.025, 7.988, 13.864], [4.011, 0.024, 13.865], [8.026, 4.039, 13.865], [6.016, 4.005, 15.811], [2.001, 4.005, 15.811], [2.001, 8.019, 15.81], [6.016, 8.02, 15.811], [4.01, 6.014, 15.824], [8.024, 1.999, 15.825], [4.01, 1.999, 15.844], [8.025, 6.013, 15.845], [2.015, 6.012, 17.921], [1.994, 1.993, 17.92], [6.005, 6.012, 17.923], [6.026, 1.994, 17.922], [4.011, 8.024, 17.931], [4.01, 3.998, 17.921], [8.026, 8.012, 17.922], [8.027, 4.009, 17.932], [1.997, 8.017, 20.001], [2.002, 4.002, 19.992], [6.02, 8.017, 19.995], [6.014, 4.002, 19.986], [4.007, 6.007, 20.005], [4.007, 2.001, 20.002], [8.028, 6.013, 19.993], [8.028, 1.995, 19.996], [2.004, 6.007, 22.077], [2.003, 1.997, 22.077], [6.019, 6.0, 22.054], [6.019, 2.004, 22.054], [4.012, 8.018, 22.073], [4.004, 4.003, 22.121], [8.028, 8.017, 22.113], [8.031, 4.003, 22.05]]}, "structure_relaxed_in_r2scan": {"lattice_angstrom": [[8.029, 0.0, 0.0], [0.0, 8.029, 0.0], [2.008, 1.966, 39.781]], "species": ["Al", "Al", "Al", "Al", "Al", "Al", "Al", "Al", "Al", "Al", "Al", "Sc", "Sc", "Sc", "Sc", "As", "As", "As", "As", "Sc", "Al", "Al", "Al", "Al", "As", "As", "As", "As", "Ga", "Ga", "Ga", "Ga", "As", "As", "As", "As", "Al", "Al", "Al", "Al", "As", "As", "As", "As", "Ga", "Ga", "Ga", "Ga", "As", "As", "As", "As", "Al", "Al", "Al", "Al", "As", "As", "As", "As", "Ga", "Ga", "Ga", "Ga", "As", "As", "As", "As", "Al", "Al", "Al", "Al", "As", "As", "As", "As", "Ga", "Ga", "Ga", "Ga", "Sc", "Sc", "As", "As", "As", "As", "Sc", "Sc", "Sc", "Sc", "Al", "Al", "Al", "Al", "Al", "Al", "Al", "Al", "Al", "Al", "Al", "Al", "Sc", "Sc", "Sc", "Sc", "Al", "Al", "Al", "Al", "Al", "Al", "Al", "Al", "Al", "Al", "Al", "Al", "Sc", "Sc", "Sc", "Sc", "Al", "Al", "Al", "Al"], "cartesian_positions_angstrom": [[3.991, 6.055, -15.711], [4.022, 2.038, -15.674], [6.029, 4.022, -15.653], [6.027, 0.059, -15.647], [1.996, 4.051, -15.642], [1.997, 0.022, -15.642], [0.006, 6.052, -15.627], [7.998, 2.038, -15.609], [5.966, 6.052, -13.802], [2.033, 6.053, -13.745], [2.001, 2.04, -13.758], [4.056, 3.992, -13.558], [4.055, 0.084, -13.547], [7.988, 4.037, -13.42], [7.99, 0.037, -13.419], [2.016, 4.046, -11.488], [2.013, 8.017, -11.485], [6.006, 4.047, -11.462], [6.01, 8.014, -11.46], [4.002, 6.033, -11.403], [5.997, 2.018, -10.015], [2.041, 2.018, -10.022], [6.268, 6.027, -9.914], [1.789, 6.03, -9.868], [8.035, 2.013, -8.586], [4.015, 2.013, -8.555], [4.027, 6.028, -8.565], [-0.004, 6.028, -8.311], [4.019, 4.006, -7.143], [4.019, 0.018, -7.143], [0.001, 0.109, -7.051], [8.031, 3.916, -7.051], [6.004, 0.007, -5.665], [6.004, 4.009, -5.665], [2.029, 0.006, -5.668], [2.03, 4.01, -5.668], [6.022, 6.022, -4.256], [6.022, 2.007, -4.256], [2.007, 6.022, -4.256], [2.007, 2.007, -4.256], [0.0, 6.022, -2.844], [0.0, 2.007, -2.844], [4.015, 6.022, -2.844], [4.015, 2.007, -2.844], [0.0, 0.0, -1.422], [0.0, 4.015, -1.422], [4.015, 0.0, -1.422], [4.015, 4.015, -1.422], [6.022, 0.0, 0.0], [6.022, 4.015, 0.0], [2.007, 0.0, 0.0], [2.007, 4.015, 0.0], [6.022, 6.022, 1.411], [6.022, 2.007, 1.411], [2.007, 6.022, 1.411], [2.007, 2.007, 1.411], [0.0, 6.022, 2.822], [0.0, 2.007, 2.822], [4.015, 6.022, 2.822], [4.015, 2.007, 2.822], [0.0, 0.0, 4.245], [0.0, 4.015, 4.245], [4.015, 0.0, 4.245], [4.015, 4.015, 4.245], [6.021, -0.003, 5.673], [6.021, 4.011, 5.674], [2.007, -0.003, 5.673], [2.007, 4.011, 5.673], [1.94, 6.018, 7.091], [6.086, 6.018, 7.092], [5.953, 2.003, 7.093], [2.072, 2.003, 7.093], [4.013, 6.015, 8.416], [8.027, 1.999, 8.412], [8.028, 6.014, 8.584], [4.012, 2.0, 8.59], [4.012, 7.8, 9.998], [8.029, 0.215, 9.994], [8.027, 3.781, 9.995], [4.01, 4.231, 10.0], [4.011, 2.003, 11.428], [8.026, 6.012, 11.418], [2.006, 8.021, 11.698], [6.022, 4.005, 11.695], [1.999, 4.004, 11.694], [6.02, 8.024, 11.696], [2.038, 6.012, 13.716], [6.062, 2.0, 13.714], [1.962, 2.0, 13.715], [5.985, 6.012, 13.715], [4.012, 3.972, 13.891], [8.027, 7.986, 13.888], [4.011, 0.026, 13.891], [8.026, 4.043, 13.892], [6.017, 4.005, 15.833], [2.005, 4.006, 15.835], [2.006, 8.02, 15.829], [6.016, 8.02, 15.828], [4.011, 6.015, 15.816], [8.026, 1.997, 15.821], [4.012, 1.996, 15.857], [8.026, 6.016, 15.864], [2.012, 6.017, 17.901], [2.002, 1.994, 17.899], [6.01, 6.016, 17.9], [6.02, 1.995, 17.898], [4.011, 8.027, 17.914], [4.01, 3.998, 17.922], [8.025, 8.014, 17.911], [8.027, 4.011, 17.925], [1.994, 8.02, 19.977], [2.003, 4.005, 19.974], [6.023, 8.019, 19.97], [6.016, 4.005, 19.963], [4.011, 6.001, 19.991], [4.012, 2.007, 19.992], [8.025, 6.01, 19.981], [8.026, 2.0, 19.976], [2.004, 6.01, 22.051], [2.003, 1.998, 22.052], [6.017, 6.003, 22.034], [6.018, 2.006, 22.034], [4.011, 8.02, 22.073], [4.006, 4.004, 22.086], [8.027, 8.017, 22.086], [8.033, 4.004, 22.004]]}}, {"contact_face": "(100)", "contact_strains_percent": [-1.7, -1.7], "area_angstrom2": 80.6, "formula": "Al66As44Ga21Sc22", "electron_barrier_eV": 0.61, "hole_barrier_eV": 1.12, "interface_energy_J_per_m2": 0.44, "rough_electron_barriers_at_the_semiconductors_upper_and_lower_faces_from_the_field_in_its_middle_eV": [0.68, 0.55], "k_mesh": [4, 4, 1], "largest_force_eV_per_angstrom": 0.108, "relaxation_settled": true, "thickest_mixed_layer_angstrom": 2.4, "contact_atoms": 68, "contact_atoms_over_3.6_angstrom_from_the_semiconductors": 46, "structure_from_the_learned_potential": {"lattice_angstrom": [[4.015, 8.029, 0.0], [-8.029, 4.015, 0.0], [-3.753, 1.426, 39.118]], "species": ["Al", "Al", "Al", "Al", "Al", "Al", "Al", "Al", "Al", "Al", "Al", "Ga", "Sc", "Sc", "Al", "Sc", "Sc", "Sc", "As", "As", "As", "Sc", "As", "As", "Al", "Al", "Al", "Al", "Al", "As", "As", "As", "As", "As", "Ga", "Ga", "Ga", "Ga", "Ga", "As", "As", "As", "As", "As", "Al", "Al", "Al", "Al", "Al", "As", "As", "As", "As", "As", "Ga", "Ga", "Ga", "Ga", "Ga", "As", "As", "As", "As", "As", "Al", "Al", "Al", "Al", "Al", "As", "As", "As", "As", "As", "Ga", "Ga", "Ga", "Ga", "Ga", "As", "As", "As", "As", "As", "Al", "Al", "Al", "Al", "Al", "As", "As", "As", "As", "As", "Ga", "Ga", "Ga", "Ga", "Ga", "Sc", "As", "As", "As", "As", "Sc", "Sc", "Sc", "Sc", "Al", "Sc", "Al", "Al", "Al", "Al", "Al", "Al", "Al", "Al", "Al", "Al", "Al", "Al", "Al", "Sc", "Sc", "Sc", "Sc", "Sc", "Al", "Al", "Al", "Al", "Al", "Al", "Al", "Al", "Al", "Al", "Al", "Al", "Al", "Al", "Al", "Sc", "Sc", "Sc", "Sc", "Sc", "Al", "Al", "Al", "Al", "Al"], "cartesian_positions_angstrom": [[0.481, 9.002, -15.742], [-0.424, 3.404, -15.724], [-0.822, 0.494, -15.678], [-3.15, 3.822, -15.643], [0.064, 6.166, -15.627], [-5.96, 4.138, -15.606], [-5.495, 6.986, -15.536], [-2.368, 9.349, -15.5], [2.851, 5.776, -15.483], [-2.691, 6.553, -15.416], [0.769, 1.802, -14.012], [-4.745, 2.507, -13.819], [-2.034, 2.155, -13.567], [1.017, 4.538, -13.491], [-3.908, 8.142, -13.368], [-0.545, 7.818, -13.369], [-3.681, 11.18, -13.319], [-4.285, 5.15, -13.223], [1.966, 8.052, -11.691], [-1.916, 4.04, -11.619], [-2.205, 8.087, -11.39], [0.146, 2.024, -11.34], [-5.96, 4.092, -11.296], [-5.793, 7.875, -11.281], [2.028, 6.069, -10.086], [-2.339, 2.022, -10.077], [-1.993, 5.997, -10.078], [-2.078, 10.07, -9.941], [-5.766, 5.976, -9.657], [0.016, 6.032, -8.648], [-0.08, 2.021, -8.588], [-4.07, 10.09, -8.549], [-0.11, 10.015, -8.472], [-3.795, 5.992, -8.372], [-0.003, 4.054, -7.162], [-0.001, 7.966, -7.112], [-0.032, 0.014, -7.111], [-4.003, 8.096, -7.081], [-3.994, 3.976, -7.011], [-6.047, 4.02, -5.679], [1.994, 4.013, -5.702], [1.995, 8.032, -5.68], [-1.965, 4.004, -5.666], [-1.996, 8.036, -5.674], [-2.007, 10.037, -4.256], [-6.022, 6.022, -4.256], [2.007, 6.022, -4.256], [-2.007, 2.007, -4.256], [-2.007, 6.022, -4.256], [0.0, 10.037, -2.844], [-4.015, 6.022, -2.844], [-4.015, 10.037, -2.844], [0.0, 2.007, -2.844], [0.0, 6.022, -2.844], [-4.015, 4.015, -1.422], [-4.015, 8.029, -1.422], [0.0, 0.0, -1.422], [0.0, 4.015, -1.422], [0.0, 8.029, -1.422], [-6.022, 4.015, 0.0], [2.007, 4.015, 0.0], [2.007, 8.029, 0.0], [-2.007, 4.015, 0.0], [-2.007, 8.029, 0.0], [-2.007, 10.037, 1.411], [-6.022, 6.022, 1.411], [2.007, 6.022, 1.411], [-2.007, 2.007, 1.411], [-2.007, 6.022, 1.411], [0.0, 10.037, 2.822], [-4.015, 6.022, 2.822], [-4.015, 10.037, 2.822], [0.0, 2.007, 2.822], [0.0, 6.022, 2.822], [-4.015, 4.015, 4.245], [-4.015, 8.029, 4.245], [0.0, 0.0, 4.245], [0.0, 4.015, 4.245], [0.0, 8.029, 4.245], [-6.015, 3.982, 5.682], [2.008, 4.028, 5.697], [2.003, 8.053, 5.649], [-2.005, 4.024, 5.691], [-2.01, 7.996, 5.687], [-2.064, 2.006, 7.062], [2.007, 6.085, 7.062], [-5.977, 5.998, 7.063], [-2.0, 9.991, 7.095], [-2.074, 6.007, 7.13], [-0.012, 6.151, 8.458], [0.018, 1.877, 8.496], [-4.023, 10.084, 8.484], [-4.068, 5.893, 8.605], [-4.035, 2.012, 8.604], [0.13, 4.056, 9.625], [-4.164, 8.024, 9.772], [-7.237, 3.872, 10.012], [-0.013, 7.931, 10.214], [-4.458, 4.016, 10.318], [-2.015, 1.757, 10.366], [-1.73, 4.238, 11.228], [-2.244, 8.059, 11.29], [1.886, 3.95, 11.312], [3.466, 8.123, 12.076], [-5.925, 3.653, 12.854], [0.785, 8.285, 12.976], [-4.817, 9.489, 13.028], [-0.133, 2.648, 13.037], [-3.058, 3.055, 13.057], [-2.452, 6.011, 13.06], [0.355, 5.532, 13.166], [-5.302, 6.418, 13.193], [-2.08, 8.88, 13.528], [-4.095, 4.737, 15.093], [1.522, 4.003, 15.137], [-1.293, 4.348, 15.136], [-3.759, 7.605, 15.152], [-1.72, 1.564, 15.162], [-6.897, 5.218, 15.161], [-0.46, 10.027, 15.182], [-0.873, 7.179, 15.188], [1.916, 6.803, 15.199], [-3.307, 10.494, 15.223], [-5.702, 3.607, 17.26], [-0.096, 2.776, 17.259], [-2.505, 5.979, 17.238], [-4.906, 9.213, 17.271], [0.72, 8.39, 17.279], [-2.092, 8.807, 17.228], [3.518, 8.01, 17.303], [-2.892, 3.174, 17.241], [-5.317, 6.399, 17.242], [0.314, 5.578, 17.249], [-3.303, 10.407, 19.328], [-1.699, 1.58, 19.354], [-4.095, 4.799, 19.321], [1.519, 3.986, 19.327], [-0.892, 7.187, 19.326], [-0.483, 10.001, 19.314], [-6.922, 5.2, 19.33], [-1.293, 4.38, 19.339], [-3.693, 7.599, 19.319], [1.916, 6.788, 19.356], [-5.708, 3.59, 21.338], [-0.074, 2.811, 21.414], [-2.463, 5.992, 21.402], [-4.925, 9.196, 21.406], [0.698, 8.37, 21.412], [-2.11, 8.784, 21.378], [3.524, 8.008, 21.436], [-2.899, 3.172, 21.465], [-5.293, 6.411, 21.387], [0.33, 5.586, 21.516]]}, "structure_relaxed_in_r2scan": {"lattice_angstrom": [[4.015, 8.029, 0.0], [-8.029, 4.015, 0.0], [-3.782, 1.439, 39.072]], "species": ["Al", "Al", "Al", "Al", "Al", "Al", "Al", "Al", "Al", "Al", "Al", "Ga", "Sc", "Sc", "Al", "Sc", "Sc", "Sc", "As", "As", "As", "Sc", "As", "As", "Al", "Al", "Al", "Al", "Al", "As", "As", "As", "As", "As", "Ga", "Ga", "Ga", "Ga", "Ga", "As", "As", "As", "As", "As", "Al", "Al", "Al", "Al", "Al", "As", "As", "As", "As", "As", "Ga", "Ga", "Ga", "Ga", "Ga", "As", "As", "As", "As", "As", "Al", "Al", "Al", "Al", "Al", "As", "As", "As", "As", "As", "Ga", "Ga", "Ga", "Ga", "Ga", "As", "As", "As", "As", "As", "Al", "Al", "Al", "Al", "Al", "As", "As", "As", "As", "As", "Ga", "Ga", "Ga", "Ga", "Ga", "Sc", "As", "As", "As", "As", "Sc", "Sc", "Sc", "Sc", "Al", "Sc", "Al", "Al", "Al", "Al", "Al", "Al", "Al", "Al", "Al", "Al", "Al", "Al", "Al", "Sc", "Sc", "Sc", "Sc", "Sc", "Al", "Al", "Al", "Al", "Al", "Al", "Al", "Al", "Al", "Al", "Al", "Al", "Al", "Al", "Al", "Sc", "Sc", "Sc", "Sc", "Sc", "Al", "Al", "Al", "Al", "Al"], "cartesian_positions_angstrom": [[0.488, 8.994, -15.73], [-0.391, 3.389, -15.715], [-0.796, 0.498, -15.666], [-3.136, 3.788, -15.635], [0.092, 6.158, -15.608], [-5.942, 4.122, -15.606], [-5.486, 6.986, -15.552], [-2.34, 9.332, -15.518], [2.865, 5.779, -15.475], [-2.675, 6.546, -15.417], [0.786, 1.794, -14.007], [-4.722, 2.48, -13.794], [-2.014, 2.125, -13.58], [1.045, 4.506, -13.492], [-3.9, 8.142, -13.387], [-0.596, 7.825, -13.382], [-3.604, 11.199, -13.334], [-4.306, 5.095, -13.277], [1.976, 8.039, -11.657], [-1.916, 4.028, -11.586], [-2.225, 8.089, -11.369], [0.152, 2.044, -11.37], [-5.947, 4.116, -11.265], [-5.833, 7.897, -11.226], [2.024, 6.076, -10.068], [-2.33, 2.014, -10.061], [-1.997, 5.997, -10.078], [-2.078, 10.08, -9.951], [-5.797, 5.984, -9.632], [0.01, 6.046, -8.626], [-0.092, 2.027, -8.562], [-4.068, 10.084, -8.534], [-0.109, 10.024, -8.47], [-3.807, 5.994, -8.371], [-0.012, 4.057, -7.164], [-0.005, 7.981, -7.112], [-0.033, 0.017, -7.113], [-4.002, 8.088, -7.082], [-3.996, 3.983, -7.013], [-6.049, 4.02, -5.67], [1.991, 4.014, -5.697], [1.992, 8.031, -5.67], [-1.969, 4.008, -5.654], [-1.997, 8.038, -5.663], [-2.007, 10.037, -4.256], [-6.022, 6.022, -4.256], [2.007, 6.022, -4.256], [-2.007, 2.007, -4.256], [-2.007, 6.022, -4.256], [0.0, 10.037, -2.844], [-4.015, 6.022, -2.844], [-4.015, 10.037, -2.844], [0.0, 2.007, -2.844], [0.0, 6.022, -2.844], [-4.015, 4.015, -1.422], [-4.015, 8.029, -1.422], [0.0, 0.0, -1.422], [0.0, 4.015, -1.422], [0.0, 8.029, -1.422], [-6.022, 4.015, 0.0], [2.007, 4.015, 0.0], [2.007, 8.029, 0.0], [-2.007, 4.015, 0.0], [-2.007, 8.029, 0.0], [-2.007, 10.037, 1.411], [-6.022, 6.022, 1.411], [2.007, 6.022, 1.411], [-2.007, 2.007, 1.411], [-2.007, 6.022, 1.411], [0.0, 10.037, 2.822], [-4.015, 6.022, 2.822], [-4.015, 10.037, 2.822], [0.0, 2.007, 2.822], [0.0, 6.022, 2.822], [-4.015, 4.015, 4.245], [-4.015, 8.029, 4.245], [0.0, 0.0, 4.245], [0.0, 4.015, 4.245], [0.0, 8.029, 4.245], [-6.015, 3.978, 5.669], [2.007, 4.025, 5.68], [2.002, 8.053, 5.64], [-2.004, 4.022, 5.669], [-2.006, 7.983, 5.67], [-2.06, 2.016, 7.061], [2.013, 6.075, 7.065], [-5.958, 5.999, 7.061], [-1.992, 9.975, 7.087], [-2.05, 5.991, 7.14], [0.011, 6.128, 8.48], [0.019, 1.898, 8.452], [-4.009, 10.049, 8.457], [-4.046, 5.857, 8.583], [-4.027, 1.984, 8.575], [0.147, 4.031, 9.679], [-4.144, 7.987, 9.768], [-7.27, 3.902, 9.938], [0.024, 7.905, 10.249], [-4.51, 3.938, 10.288], [-2.01, 1.776, 10.387], [-1.758, 4.279, 11.192], [-2.218, 8.161, 11.264], [1.949, 3.922, 11.309], [3.492, 8.124, 12.008], [-5.938, 3.632, 12.856], [0.816, 8.302, 13.011], [-4.848, 9.528, 13.028], [-0.159, 2.653, 13.036], [-3.039, 3.089, 13.056], [-2.438, 6.049, 13.046], [0.348, 5.562, 13.196], [-5.319, 6.424, 13.222], [-2.094, 8.871, 13.543], [-4.11, 4.756, 15.09], [1.498, 4.011, 15.164], [-1.309, 4.366, 15.147], [-3.763, 7.621, 15.166], [-1.706, 1.575, 15.187], [-6.926, 5.232, 15.161], [-0.462, 10.036, 15.191], [-0.858, 7.17, 15.204], [1.912, 6.803, 15.22], [-3.328, 10.496, 15.224], [-5.712, 3.622, 17.242], [-0.106, 2.793, 17.278], [-2.514, 5.989, 17.238], [-4.91, 9.213, 17.286], [0.715, 8.393, 17.291], [-2.1, 8.814, 17.196], [3.511, 8.019, 17.309], [-2.898, 3.184, 17.23], [-5.328, 6.413, 17.208], [0.307, 5.59, 17.236], [-3.3, 10.416, 19.308], [-1.705, 1.59, 19.355], [-4.107, 4.799, 19.299], [1.508, 3.996, 19.328], [-0.892, 7.189, 19.322], [-0.489, 10.016, 19.302], [-6.926, 5.201, 19.322], [-1.304, 4.389, 19.334], [-3.699, 7.605, 19.3], [1.909, 6.796, 19.356], [-5.716, 3.597, 21.315], [-0.083, 2.809, 21.404], [-2.484, 6.009, 21.375], [-4.917, 9.187, 21.373], [0.694, 8.386, 21.397], [-2.106, 8.802, 21.365], [3.513, 8.008, 21.424], [-2.902, 3.181, 21.454], [-5.312, 6.409, 21.381], [0.326, 5.596, 21.517]]}}], "notes_on_the_results": {"notes": ["in 1 of its 2 cells the two crystals have mixed, so the interface isn't abrupt: the barrier there is that of the mixed layer found, and not of the contact's own crystal and face, and the interface energy includes the heat of that reaction, as far as this thin cell and short search let it go", "the search could add or remove atoms at the chemical potentials given, as if from a reservoir, and the interface energy includes what that gained; had the two crystals been their only source, with pure elements left over or the alloy's proportions shifted, the same cells would give 0.74 J/m², or less if those elements reacted in turn", "along (001) this ordered alloy is a stack of pure planes, and the search tried only three of each face's four endings, so which parent compound's layer meets the contact, and a surplus of up to a plane, may come from that limit or from only a slight preference"]}, "run_times": ["structure search with the learned potential PET-MAD, 2 runs (126 to 153 atoms): 663 to 837 s each on 16 vCPUs (AMD EPYC).", "r²SCAN relaxation in our DFT code, 2 runs (126 to 153 atoms): 72 to 147 s each on 16 vCPUs (AMD EPYC).", "r²SCAN single point in our DFT code (126 atoms): 396 s on 16 vCPUs (AMD EPYC).", "r²SCAN single point in our DFT code (153 atoms): 192 s on 16 vCPUs (AMD EPYC)."]}